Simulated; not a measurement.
{"formula": "Rb4Mn3Cl10", "space_group": "I4/mmm", "property": "electric field gradients and quadrupole couplings", "method": {"name": "r²SCAN+U+rVV10 (U = 1.7 eV on Mn)", "program": "dft", "known_error": "In our tests on 74 crystals, none a known magnet or with a U, 83 quadrupole couplings lay typically 10% from the measured ones, but small ones can be far off, and in four salts with nearly degenerate d orbitals Fe's Mössbauer splittings were mostly 1.6 to 3 times too large."}, "notes": ["The gradients are for atoms at rest. Vzz is the tensor's principal value of largest size. A coupling is the size of eQVzz/h, for the isotope's tabulated quadrupole moment Q (Stone, IAEA, INDC(NDS)-0833, 2021). A site's number counts its element's sites in the structure's order.", "The gradients are those of the magnetic state, whose order, uneven filling of the orbitals or slight distortion can give a site a gradient or an asymmetry that the structure's symmetry forbids. Where it makes a site's atoms differ, the largest is given. An NQR line leaves out the hyperfine field of that order, which would split it.", "The remaining notes are on the crystal's structure and ground state.", "In our tests on five chlorides and bromides, the gap in r²SCAN with a U was up to 1.5 eV too narrow.", "r²SCAN+U+rVV10 can choose the wrong magnetic order, or give one to a crystal that really has none."], "structure": {"cell": {"a": 5.033, "c": 36.095}, "sites": [["Rb", "4e", 0, 0, 0.2996], ["Rb", "4e", 0, 0, 0.4318], ["Mn", "2a", 0, 0, 0], ["Mn", "4e", 0, 0, 0.141], ["Cl", "4c", 0, 0.5, 0], ["Cl", "4e", 0, 0, 0.0698], ["Cl", "4e", 0, 0, 0.21], ["Cl", "8g", 0, 0.5, 0.1379]], "relaxed_in": "r²SCAN+U+rVV10 (U = 1.7 eV on Mn)", "starting_structure": "a calculated one from the Alexandria database"}, "values": {"sites": {"Rb1": {"Vzz_1e21_V_per_m2": -1.44, "asymmetry": 0.0, "isotope": "87Rb", "quadrupole_coupling_size_MHz": 4.64, "highest_NQR_line_MHz": 2.32}, "Rb2": {"Vzz_1e21_V_per_m2": 0.32, "asymmetry": 0.0, "isotope": "87Rb", "quadrupole_coupling_size_MHz": 1.04, "highest_NQR_line_MHz": 0.52}, "Mn1": {"Vzz_1e21_V_per_m2": -0.188, "asymmetry": 0.0, "isotope": "55Mn", "quadrupole_coupling_size_MHz": 1.5, "highest_NQR_line_MHz": 0.45}, "Mn2": {"Vzz_1e21_V_per_m2": -0.85, "asymmetry": 0.0, "isotope": "55Mn", "quadrupole_coupling_size_MHz": 6.78, "highest_NQR_line_MHz": 2.03}, "Cl1": {"Vzz_1e21_V_per_m2": 9.6, "asymmetry": 0.03, "Vzz_axis": "at right angles to c (towards a neighbouring Mn)", "isotope": "35Cl", "quadrupole_coupling_size_MHz": 19.0, "highest_NQR_line_MHz": 9.48}, "Cl2": {"Vzz_1e21_V_per_m2": 9.68, "asymmetry": 0.0, "Vzz_axis": "along c (towards a neighbouring Mn)", "isotope": "35Cl", "quadrupole_coupling_size_MHz": 19.1, "highest_NQR_line_MHz": 9.56}, "Cl3": {"Vzz_1e21_V_per_m2": 5.34, "asymmetry": 0.0, "Vzz_axis": "along c (towards a neighbouring Mn)", "isotope": "35Cl", "quadrupole_coupling_size_MHz": 10.5, "highest_NQR_line_MHz": 5.27}, "Cl4": {"Vzz_1e21_V_per_m2": 9.36, "asymmetry": 0.07, "Vzz_axis": "at right angles to c (towards a neighbouring Mn)", "isotope": "35Cl", "quadrupole_coupling_size_MHz": 18.5, "highest_NQR_line_MHz": 9.25}}}, "ground_state": {"method": "r²SCAN+U+rVV10", "program": "dft", "energy_above_hull_meV_per_atom": 0, "magnetic_order": "antiferromagnetic"}, "notes_on_the_results": {"notes": ["By Löwdin's projections, Cl1's p orbital along the axis of Vzz holds 1.81 electrons, and the two across it 1.95 each on average; Cl2's p orbital along the axis of Vzz holds 1.82 electrons, and the two across it 1.95 each on average; Cl4's p orbital along the axis of Vzz holds 1.82 electrons, and the two across it 1.95 each on average. These counts move charge from anions to cations, so they compare only between sites with like neighbours, and to about 0.03 electron. In our tests an imbalance of under 0.2 electron followed the gradient poorly."]}, "run_times": {"this_property": ["r²SCAN+U+rVV10 single point with electric field gradients (34 atoms, 42 k-points, spin-polarised): 28 s on 16 vCPUs (AMD EPYC).", "r²SCAN+U+rVV10 single point (34 atoms, 42 k-points, spin-polarised): 42 s on 16 vCPUs (AMD EPYC).", "Together these used 19 vCPU-minutes."]}}